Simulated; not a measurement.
{"formula": "BaLa2(Te3O8)(TeO3)2", "space_group": "C2/c", "property": "spin–orbit splittings at the band edges", "method": {"name": "r²SCAN with spin–orbit coupling", "program": "dft", "known_error": "In our tests on 11 semiconductors with no atom heavier than tellurium, r²SCAN's split-off energies were typically 5% under the measured ones (in Carrier and Wei, arXiv:cond-mat/0403409), while its gaps are usually too narrow, and its spin splittings have had only one test against measurement (Sakano et al., arXiv:1205.3005)."}, "notes": ["The bands, and so the gap, were made self-consistent with spin–orbit coupling, with no atom moved.", "The crystal has an inversion, which with time reversal keeps every level twofold, so no band's spins are split.", "Coordinates of k are in the reciprocal axes of the conventional cell.", "The remaining notes are on the crystal's structure and ground state.", "The gap in r²SCAN is typically 20 to 30% too narrow, by our tests."], "structure": {"cell": {"a": 19.132, "b": 6.056, "c": 13.326, "beta": 107.97}, "sites": [["Ba", "4c", 0.25, 0.25, 0], ["La", "8f", 0.1746, 0.2251, 0.6692], ["Te", "4e", 0, 0.7063, 0.25], ["Te", "8f", 0.0541, 0.2521, 0.03], ["Te", "8f", 0.1423, 0.2455, 0.3397], ["O", "8f", 0.0599, 0.0987, 0.7071], ["O", "8f", 0.0647, 0.4639, 0.587], ["O", "8f", 0.0819, 0.2891, 0.9052], ["O", "8f", 0.1489, 0.1621, 0.1087], ["O", "8f", 0.1683, 0.2405, 0.4857], ["O", "8f", 0.2015, 0.4836, 0.3202], ["O", "8f", 0.2118, 0.0307, 0.3291]], "relaxed_in": "r²SCAN", "starting_structure": "a calculated one from the Materials Project"}, "values": {"r²SCAN_gap_without_the_coupling_eV": 3.71, "r²SCAN_gap_with_the_coupling_eV": 3.68, "valence_top_at": "Γ", "conduction_bottom_at": "near k = (0, 0.5, 0)", "valence_spin_splitting_meV": 0, "valence_spin_splitting_coefficient_α_eV_Å": 0, "conduction_spin_splitting_meV": 0, "conduction_spin_splitting_coefficient_α_eV_Å": 0}, "ground_state": {"method": "r²SCAN", "program": "dft", "energy_above_hull_meV_per_atom": 0, "magnetic_order": "none"}, "notes_on_the_results": {"notes": ["Without the coupling, neither edge is a threefold level that lies clear of the other bands, so no split-off energy is given."]}, "run_times": {"this_property": ["r²SCAN+SOC single point with band energies (44 atoms, 16 k-points, with a search for the band edges over many further k-points): 1.8 min on 16 vCPUs (AMD EPYC)."]}}